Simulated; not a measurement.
{"formula": "BaSrAg2Se2F2", "space_group": "P4mm", "property": "Seebeck coefficient against doping and temperature", "of": {"carriers": "holes"}, "method": {"name": "Boltzmann equation at a constant relaxation time, on HSE06's bands with spin–orbit coupling, as our own script fitted them to its levels and r²SCAN's", "program": "The DFT code and BoltzTraP2 26.3.1", "known_error": "In our only tests with gaps over 1 eV in r²SCAN, on three oxides and TiCoSb, whose gaps reach 2.2 eV, it fell short of all 14 measured coefficients, typically by a third. Our checks add no k-points between the lines that a note describes, so a value can occasionally be off by several times what they show, above all where many bands cross near an edge, as in a supercell."}, "notes": ["Each mass is that of one parabolic band with as many holes and the same conductivity or Seebeck coefficient.", "While one sign of carrier conducts, the coefficient depends on how the relaxation time changes with energy, and not on its length. The second set of values has scattering in proportion to the density of states, which in doped crystals missed measurements by more, nearly always falling short, and sometimes had the wrong sign.", "Doping only moves the Fermi level in the static crystal's bands, which is crude at 10²¹ per cm³. Phonon drag and polarons are left out, and whether the crystal can be so doped or so heated isn't calculated.", "The remaining notes are on the crystal's structure and ground state.", "r²SCAN puts Cu's and Ag's filled d levels too high, so such a compound's gap is typically 0.6 to 1.1 eV too narrow, and can close."], "caution": "Some of these results are doubtful; see the notes after them.", "structure": {"cell": {"a": 4.256, "c": 9.424}, "sites": [["Ag", "2c", 0.5, 0, 0], ["Ba", "1a", 0, 0, 0.3513], ["Sr", "1b", 0.5, 0.5, 0.6582], ["Se", "1a", 0, 0, 0.8124], ["Se", "1b", 0.5, 0.5, 0.1905], ["F", "2c", 0.5, 0, 0.5182]], "relaxed_in": "r²SCAN", "starting_structure": "a calculated one from the Open Quantum Materials Database"}, "values": {"net_doping_per_cm3": [1e+18, 1e+19, 1e+20, 1e+21], "seebeck_coefficient_microvolt_per_K": {"300 K": [521, 324, 142, 56], "600 K": [620, 423, 234, 96], "900 K": [684, 486, 293, 127]}, "seebeck_coefficient_with_scattering_by_density_of_states_microvolt_per_K": {"300 K": [475, 279, 103, 25], "600 K": [562, 364, 175, 50], "900 K": [618, 420, 227, 75]}, "seebeck_coefficient_by_axis_microvolt_per_K": {"a": {"300 K": [522, 325, 142, 56], "600 K": [621, 423, 234, 96], "900 K": [684, 486, 293, 126]}, "c": {"300 K": [null, null, null, null], "600 K": [null, null, null, null], "900 K": [null, null, null, null]}}, "conductivity_over_relaxation_time_1e18_per_ohm_m_s": {"300 K": [0.031, 0.31, 2.8, 21], "600 K": [0.025, 0.25, 2.4, 20], "900 K": [0.023, 0.22, 2.2, 19]}, "conductivity_over_relaxation_time_by_axis_1e18_per_ohm_m_s": {"a": {"300 K": [0.046, 0.46, 4.1, 31], "600 K": [0.038, 0.38, 3.6, 30], "900 K": [0.034, 0.34, 3.3, 29]}, "c": {"300 K": [null, null, null, null], "600 K": [null, null, null, null], "900 K": [null, null, null, null]}}, "fermi_level_below_the_valence_band_top_eV": {"300 K": [-0.1, -0.03, 0.04, 0.23], "600 K": [-0.25, -0.13, 0.0, 0.21], "900 K": [-0.43, -0.25, -0.06, 0.19]}, "conductivity_mass_in_electron_masses": {"300 K": [0.91, 0.92, 1.0, 1.4], "600 K": [1.1, 1.1, 1.2, 1.4], "900 K": [1.3, 1.3, 1.3, 1.5]}, "seebeck_mass_in_electron_masses": {"300 K": [1.2, 1.2, 1.2, 1.9], "600 K": [1.3, 1.3, 1.4, 1.7], "900 K": [1.5, 1.5, 1.5, 1.6]}, "highest_power_factor_over_relaxation_time_1e10_W_per_m_K2_s": {"300 K": 6.4, "600 K": 19, "900 K": 31}, "doping_at_that_power_factor_per_cm3": {"300 K": 1e+21, "600 K": 8e+20, "900 K": 8e+20}, "seebeck_coefficient_at_that_power_factor_microvolt_per_K": {"300 K": 56, "600 K": 106, "900 K": 142}, "with_a_coefficient_of_at_least_100_microvolt_per_K": {"highest_power_factor_over_relaxation_time_1e10_W_per_m_K2_s": {"300 K": 5.6}, "doping_at_that_power_factor_per_cm3": {"300 K": 8e+19}, "seebeck_coefficient_at_that_power_factor_microvolt_per_K": {"300 K": 158}}, "gap_of_these_bands_eV": 2.03}, "ground_state": {"method": "r²SCAN", "program": "dft", "energy_above_hull_meV_per_atom": 7, "magnetic_order": "none"}, "notes_on_the_results": {"notes": ["The bands are r²SCAN's, corrected by a fit to HSE06's own levels at 40 k-points. Near the edges the fit misses a point that is left out of it by about 1 meV, on average.", "The bands have a gap of 2.03 eV, against a gap of 1.53 eV in r²SCAN with spin–orbit coupling.", "Within 0.3 eV of their top, the valence bands have maxima at Γ (one valley) and at Γ (one valley, 0.18 eV lower).", "The sums count the calculated bands' states within 1.2 eV of the band edges, with BoltzTraP2's limit on the Fermi function's argument (fd._FD_XMAX) set to 60. For the second set, our script finds the mean squared velocity at each energy in bins of 0.005 meV, on up to eight randomly shifted k-meshes.", "BoltzTraP2 interpolated the bands from 230 k-points that symmetry leaves distinct, and misses further points near the edges by about 1 meV. The crystal's lattice planes lie up to 9.4 Å apart, so each k-point near a band edge was put on a line of 12 across the zone, at right angles to those planes. As a check, the sums were repeated with lines of half as many, and with a Fourier series that is smoother from one line to the next, each time with other random shifts. That changes the given tables of Seebeck coefficients and conductivities by 1% or less, with a coefficient's size taken as at least 86 μV/K and at most 500. The values along an axis are null wherever it conducts under 2% as well as the best, since the fit's errors of a few meV can exceed the bands' own dispersion along it.", "The values without an axis are for grains of all orientations side by side. It can conduct under 5% as well along c as it does at best, so the coefficient there is of little use.", "The highest power factor is sought among the dopings of 10¹⁷ to 10²¹ per cm³ that give the coefficient the carriers' own sign, and leave the Fermi level within 0.5 eV of the gap. At 300 K it is still rising at one of those limits. At 300 K its coefficient is under 100 μV/K in size, so the carriers' own conduction of heat would leave a poor thermoelectric."]}, "run_times": {"this_property": ["r²SCAN+SOC single point with band energies, 3 runs (8 atoms, 64 k-points): from 18 s (bands at 32 k-points) to 22 s (bands at 52 k-points) on 16 vCPUs (AMD EPYC), summing to 60 s.", "r²SCAN+SOC single point with band energies, 3 runs (8 atoms, 64 k-points): from 17 s (bands at 10 k-points) to 22 s (bands at 5 k-points) on 4 vCPUs (AMD EPYC), summing to 59 s.", "Gaussian-process model of a hybrid's correction to the bands, 3 runs: 1 s each on 4 vCPUs (AMD EPYC), summing to 3 s.", "HSE06+SOC single point with band energies, 2 runs (8 atoms, 32 k-points, light settings): 98 s (bands at 12 k-points) and 2.0 min (bands at 18 k-points) on 16 vCPUs (AMD EPYC).", "r²SCAN+SOC single point with band energies (8 atoms, 64 k-points, bands at 121 k-points): 79 s on 16 vCPUs (Intel Xeon).", "BoltzTraP2, band interpolation and Boltzmann transport, 3 runs (8 atoms, 10 bands): from 27 s to 32 s (both of those: 230 irreducible k-points) on 4 vCPUs (AMD EPYC), summing to 88 s.", "BoltzTraP2, band interpolation and search for valleys (8 atoms, 10 bands, 115 irreducible k-points): 4 s on 4 vCPUs (AMD EPYC).", "Together these used 1.8 vCPU-hours."]}}